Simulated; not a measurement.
{"formula": "WNi12Zn3", "space_group": "P4/mmm", "property": "magnetic ground state among collinear orders", "method": {"name": "r²SCAN", "program": "dft", "known_error": "On metals of V to Ni other than oxides and halides in our tests, it told rightly whether a magnet has a net moment or is an antiferromagnet in 82 of 96, made strong magnets' net moments 14% too large on average, and gave moments to 13 of 22 that have no magnetic order. Its competing phases and elements may have used any of our builds. Put on one zero, their energies agreed within 0.13 meV per atom in nine of ten, but about one magnetic run in fifty ended in another state."}, "notes": ["The moments are spins alone, and a site's is that within a sphere whose radius is about 0.4 of its atom's shortest bond.", "A label such as Ni2 counts that element's sites, in the structure's order.", "The values with spin–orbit coupling rest on a further run, with no atom moved and the spins started along c. All the others leave it out.", "Plain r²SCAN's moments in the antiferromagnetic metals that we tested were about right where the measured ones are large, but 1 to 2 μB too high where those are about 2 μB or less. Plain r²SCAN also gives moments, small or large, to many metals that have no magnetic order."], "caution": "Some of these results are doubtful; see the notes after them.", "structure": {"cell": {"a": 3.556, "c": 14.113}, "sites": [["W", "1a", 0, 0, 0], ["Ni", "1c", 0.5, 0.5, 0], ["Ni", "1d", 0.5, 0.5, 0.5], ["Ni", "2h", 0.5, 0.5, 0.2511], ["Ni", "4i", 0, 0.5, 0.1251], ["Ni", "4i", 0, 0.5, 0.3758], ["Zn", "1b", 0, 0, 0.5], ["Zn", "2g", 0, 0, 0.2533]], "relaxed_in": "r²SCAN", "starting_structure": "a calculated one from the Alexandria database"}, "values": {"magnetic_order": "antiferromagnetic", "kind_of_order_is_decided_in_this_method": false, "net_moment_μB_per_formula_unit": 0.0, "site_moments_μB": {"Ni2": [0.51, -0.51], "Ni3": [0.43, -0.43], "Ni4": [0.1, -0.1], "Ni5": [0.51, -0.51]}, "with_spin_orbit": {"sizes_of_spin_moments_μB": {"Ni": {"from": 0.0, "to": 0.51}}}, "without_it_on_the_same_k_points": {"sizes_of_spin_moments_μB": {"Ni": {"from": 0.0, "to": 0.51}}}, "list_of_orders": [{"order": "the ground state's order (spins opposed in none of the Ni2–Ni5 pairs at 2.50 Å, none of the Ni5–Ni5 pairs at 2.51 Å, none at 3.51 Å, none of the Ni2–Ni3 pairs at 3.51 Å, all of the Ni3–Ni3 pairs at 7.09 Å and none at 7.11 Å)", "energy_meV_per_magnetic_atom": -0.3}, {"order": "parallel spins", "energy_meV_per_magnetic_atom": 0}, {"order": "spins opposed in none of the Ni2–Ni5 pairs at 2.50 Å, none of the Ni5–Ni5 pairs at 2.51 Å, half of the Ni2–Ni3 pairs at 3.51 Å, all of the Ni3–Ni3 pairs at 7.09 Å and none at 7.11 Å (0.5 μB on only 5/7 of the Ni)", "energy_meV_per_magnetic_atom": 16.4}]}, "ground_state": {"method": "r²SCAN", "program": "dft", "energy_above_hull_meV_per_atom": 13}, "notes_on_the_results": {"notes": ["By their coarse meshes of k-points, the list's energies can be several meV off.", "The magnetic order is undecided, since the lowest states are too close to rank with confidence. One of them has a net moment of 3.1 μB per formula unit, and the values are for another. Spins are parallel out to 7.03 Å, and opposed in all of the Ni3–Ni3 pairs at 7.09 Å and in none of the Ni2–Ni2 pairs at 7.11 Å.", "This is the lowest state found from 39 collinear starts. The list's distances and energies, per magnetic atom, are from rougher runs with fewer k-points, on the structure relaxed from parallel spins. With the full k-points, and relaxed only where that promised a gain, this state lies 0.4 meV per magnetic atom below parallel spins. Relaxing this order promised next to no gain, so its structure is the one to which the parallel start relaxed. The list leaves out further states, from +18.1 up. The atoms that count as magnetic here are 7/12 of the Ni."]}}